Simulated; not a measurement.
{"formula": "BaSrAg3", "space_group": "Cmcm", "property": "plasma frequency and Fermi velocity", "method": {"name": "r²SCAN", "program": "The DFT code and BoltzTraP2 26.3.1", "known_error": "In our tests on 28 metals, its plasma frequencies missed the measured ones by 13% in the median and were mostly too high, most of all in the magnets Fe and FeSn, at 1.7 and 2.6 times the measured."}, "notes": ["BoltzTraP2 interpolated the bands from 390 irreducible k-points. The sums over the Fermi surface are at 300 K, without spin–orbit coupling. The plasma frequency is Drude's, unscreened. All electrons are taken to have one mean free path λ, which isn't calculated. Correlations that make electrons heavier are left out."], "structure": {"cell": {"a": 4.395, "b": 29.095, "c": 4.79}, "sites": [["Ba", "4c", 0, 0.0726, 0.25], ["Sr", "4c", 0, 0.7958, 0.25], ["Ag", "4c", 0, 0.379, 0.25], ["Ag", "4c", 0, 0.4754, 0.25], ["Ag", "4c", 0, 0.6743, 0.25]], "relaxed_in": "r²SCAN", "starting_structure": "a calculated one from the Alexandria database"}, "values": {"plasma_frequency_eV": 3.66, "rms_fermi_velocity_1e5_m_per_s": 5.87, "resistivity_times_mean_free_path_1e-16_ohm_m2": 23.1, "lowest_plasma_frequency_eV": 3.23, "highest_plasma_frequency_eV": 4.09, "resistivity_times_mean_free_path_along_best_axis_1e-16_ohm_m2": 18.6, "resistivity_times_mean_free_path_along_worst_axis_1e-16_ohm_m2": 30.2}, "ground_state": {"method": "r²SCAN", "program": "dft", "energy_above_hull_meV_per_atom": 7, "magnetic_order": "none"}, "notes_on_the_results": {"notes": ["The plasma frequency is 4.09 eV along c, 3.61 along b and 3.23 along a, with a root mean square of 3.66. On their own k-mesh, these sums have 0.46 states per eV and atom at the Fermi level.", "The resistivity times λ is 18.6 × 10⁻¹⁶ Ω m² along c, 23.2 along b and 30.2 along a, with a harmonic mean of 23.1."]}, "run_times": {"this_property": ["r²SCAN single point with band energies, 5 runs (10 atoms, 160 k-points): from 15 s (bands at 128 k-points) to 24 s (bands at 320 k-points) on 16 vCPUs, summing to 1.8 min.", "BoltzTraP2, band interpolation and Boltzmann transport, 3 runs (10 atoms): from 6 s (7 bands, 79 irreducible k-points) to 6 s (6 bands, 390 irreducible k-points) on 4 vCPUs (AMD EPYC), summing to 18 s.", "Together these used 30 vCPU-minutes."]}}